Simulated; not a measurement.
{"guest": "S", "face": "PtSi(011)", "about": "S on the face and between the atoms under it. That bears on whether it gathers at the face of a growing film of PtSi, or is buried in it. The face was cut from the crystal with a = 5.66, b = 3.63, c = 5.97 Å, with Si outermost.", "coverage": "1 S atom in the cell, or 1.3 on each nm²", "method": "Plane-wave PAW DFT in VASP 6.6.1, with its usual datasets at 450 eV. rev-vdW-DF2 made the structures, from the proposals of the learned potential PET-MAD. RPBE, BEEF-vdW and r²SCAN+rVV10 are single points on those, with all lengths scaled to each one's own lattice. The face is an ideal one, in a small cell with no other defect, and energies are electronic unless they say otherwise. The slab is Pt32Si32, 11.3 Å thick with its lowest 20 atoms held, in a cell of 0.79 nm² by 24.9 Å. Its k-mesh is 3×3 for structures and 4×4 shifted for energies, which are extrapolated from a Gaussian smearing of 0.2 eV, and have a dipole correction. The slab's runs have no spin, and each state was tested for a magnet from one start in rev-vdW-DF2. As the clean slab relaxed, an atom moved by 0.34 Å from the ideal cut. Against rev-vdW-DF2's, lengths are +0.7% in RPBE, +0.5% in BEEF-vdW, -0.5% in r²SCAN+rVV10. A depth is measured from the surface that a ball of radius 4 Å traces as it rolls over the film's nuclei. An atom is on the face where that is negative, shallow down to 2.37 Å, and deep from there to 4.73 Å.", "search": "PET-MAD relaxed 224 starts of the atom, on the face and under it, and found 23 minima that leave the other atoms on their sites. DFT relaxed the lowest few of each zone, and also started in up to three shallow holes where PET-MAD has no minimum. A zone's state is the lowest that ended there. Any structure in which whole planes of the film had slid was set aside, even if lower, since these values are for the unfaulted film. PET-MAD then tried 96 bands between near minima, and 48 pushes of the atom. A top is the highest saddle that DFT converged on the lowest route that was found between two states, and was followed down on both sides. A route may begin at any site on the face whose depth is less than −0.8 Å, since moves along the face are taken to be easier. A lower state or route may exist, and a hop this near the face needn't have the bulk's barrier. Last, as a test, each buried state with a film atom over 0.6 Å off its clean site was shaken at random, by about 0.08 Å an atom, and relaxed again. One such shake can miss an unstable state.", "known_errors": ["Our check against measurements, mostly quoted ones, had only lone atoms in pure metals, with no halogen and only two on a lattice site. It added the interstitials' zero-point energies. For the deepest H's energy against the enthalpy of solution in the bulk, in 14 cases (H), rev-vdW-DF2 was off by a mean 0.11 eV (24% of their mean size), and by 21% in the changes between them, which met our mark. The first figure is 42% in RPBE, 52% in BEEF-vdW and 23% in r²SCAN+rVV10. For the face's state against the deepest, beside the enthalpy of segregation, in 15 cases (C, S, Si and H), rev-vdW-DF2 was off by a mean 0.29 eV (23% of their mean size), and by 56% in the changes between them, which missed our mark. The first figure is 25% in RPBE, 25% in BEEF-vdW and 30% in r²SCAN+rVV10. Those on a lattice site were off by 0.70 eV (50%) and 0.75 eV (79%), against measurements that we had marked beforehand as weak.", "For the barriers against measured ones, most of which are of diffusion in the bulk and were set beside the inner hop's, in 15 cases (C, H, N and O), rev-vdW-DF2 was off by a mean 0.24 eV (18% of their mean size), and by 34% in the changes between them, which missed our mark. The first figure is 17% in RPBE, 19% in BEEF-vdW and 19% in r²SCAN+rVV10.", "In random samples, the differences between a case's states and tops moved by a mean 0.01 eV (1% of their mean size) and at most 0.10 eV, in 174 cases, with two more k-points each way in rev-vdW-DF2. Lone atoms' formation energies then moved by a mean 0.01 eV (1% of their mean size) and at most 0.14 eV, in 171 cases. The Bader charges' grid wasn't tested.", "Our DFT code, a second code with its own datasets, differed on the energies between states and tops by a mean 0.02 eV (1% of their mean size) and at most 0.14 eV, in 122 cases, and in r²SCAN+rVV10 by a mean 0.02 eV (1% of their mean size) and at most 0.15 eV, in 122 cases. It didn't repeat the formation energies.", "On lattice sites, a larger slab moved those differences in rev-vdW-DF2 by a mean 0.11 eV (13% of their mean size) and at most 0.53 eV, in 18 cases, and the formation energies by a mean 0.09 eV (5% of their mean size) and at most 0.59 eV, in 20 cases.", "Between the atoms, a larger slab moved those differences in rev-vdW-DF2 by a mean 0.08 eV (4% of their mean size) and at most 0.37 eV, in 9 cases, and the formation energies by a mean 0.05 eV (4% of their mean size) and at most 0.20 eV, in 9 cases.", "With three times the starts, on the same potential, 1 of 119 states and 1 of 15 tops were new or over 0.05 eV lower."], "states": {"on the face": {"formation_energy_eV": {"from": "H2S less H2, in the gas", "rev-vdW-DF2": -0.97, "RPBE": -0.61, "BEEF-vdW": -0.92, "r²SCAN+rVV10": -1.03, "range": "0.42 eV, 48% of their mean size", "signs": "agree"}, "in_rev-vdW-DF2": {"depth_Å": -2.05, "height_over_the_clean_face's_outermost_atoms_Å": 1.58, "nearest_neighbours_Å": {"Si": [2.05]}, "bader_charge_e": -0.92, "largest_move_of_a_film_atom_Å": 0.07, "strain_energy_of_the_film_without_its_guests_on_the_structures_mesh_eV": 0.05, "wavenumbers_cm-1": "89 94 400", "it_and_its_neighbours_Å": "S 0.00 0.00 1.58; Si 0.11 -1.30 0.00"}}, "shallow": {"formation_energy_eV": {"from": "H2S less H2, in the gas", "rev-vdW-DF2": 2.86, "RPBE": 3.37, "BEEF-vdW": 3.02, "r²SCAN+rVV10": 3.31, "range": "0.51 eV, 16% of their mean size", "signs": "agree"}, "energy_over_that_on_the_face_eV": {"rev-vdW-DF2": 3.84, "RPBE": 3.97, "BEEF-vdW": 3.94, "r²SCAN+rVV10": 4.34, "range": "0.50 eV, 12% of their mean size", "signs": "agree"}, "in_rev-vdW-DF2": {"depth_Å": 0.73, "height_over_the_clean_face's_outermost_atoms_Å": -1.65, "nearest_neighbours_Å": {"Si": [2.11], "Pt": [2.31, 2.34, 2.45]}, "bader_charge_e": -0.71, "largest_move_of_a_film_atom_Å": 1.23, "strain_energy_of_the_film_without_its_guests_on_the_structures_mesh_eV": 3.39, "wavenumbers_cm-1": "299 345 369", "it_and_its_neighbours_Å": "S 0.00 0.00 -1.65; Si -1.00 -1.85 -1.87; Pt -1.20 1.23 -0.11; Pt 1.91 -1.01 -0.74; Pt 0.35 0.31 -4.05"}}, "deep": {"formation_energy_eV": {"from": "H2S less H2, in the gas", "rev-vdW-DF2": 3.36, "RPBE": 3.73, "BEEF-vdW": 3.45, "r²SCAN+rVV10": 3.73, "range": "0.37 eV, 10% of their mean size", "signs": "agree"}, "energy_over_that_on_the_face_eV": {"rev-vdW-DF2": 4.33, "RPBE": 4.34, "BEEF-vdW": 4.37, "r²SCAN+rVV10": 4.76, "range": "0.43 eV, 10% of their mean size", "signs": "agree"}, "in_rev-vdW-DF2": {"depth_Å": 3.83, "height_over_the_clean_face's_outermost_atoms_Å": -4.83, "nearest_neighbours_Å": {"Si": [2.09], "Pt": [2.31, 2.35, 2.36]}, "bader_charge_e": -0.74, "largest_move_of_a_film_atom_Å": 0.96, "strain_energy_of_the_film_without_its_guests_on_the_structures_mesh_eV": 3.3, "wavenumbers_cm-1": "332 362 409", "it_and_its_neighbours_Å": "S 0.00 0.00 -4.83; Si -1.12 -1.74 -5.10; Pt -1.05 1.39 -3.31; Pt 0.32 0.54 -7.09; Pt 1.89 -0.75 -3.63"}}}, "barriers": {"rates": "By transition-state theory for one atom, at kT/h over the highest in free energy of the top and the two states, with no tunnelling or count of equivalent paths. Only that atom vibrates, harmonically and as in rev-vdW-DF2, with modes under 50 cm⁻¹ raised to that. At a top it has the two modes across its own motion.", "°C": [200, 300, 400], "from the face to the shallow state": {"route": "PET-MAD's route has 2 saddles, of which DFT tried the highest 1.", "inward": {"barrier_eV": {"rev-vdW-DF2": 3.9, "RPBE": 4.05, "BEEF-vdW": 3.99, "r²SCAN+rVV10": 4.42, "range": "0.52 eV, 13% of their mean size"}, "rev-vdW-DF2_zero_point_change_to_the_top_eV": 0.0, "rev-vdW-DF2_prefactor_at_300_°C_per_s": "1.1e+12", "log10_rate_constant_per_s": {"rev-vdW-DF2": [-29.5, -22.2, -17.2], "RPBE": [-31.1, -23.6, -18.3], "BEEF-vdW": [-30.5, -23.1, -17.9], "r²SCAN+rVV10": [-35.1, -26.9, -21.1], "range": [5.6, 4.7, 3.9]}}, "outward": {"barrier_eV": {"rev-vdW-DF2": 0.06, "RPBE": 0.08, "BEEF-vdW": 0.06, "r²SCAN+rVV10": 0.08, "range": "0.02 eV, of values near zero"}, "rev-vdW-DF2_zero_point_change_to_the_top_eV": -0.02, "rev-vdW-DF2_prefactor_at_300_°C_per_s": "7.7e+12", "log10_rate_constant_per_s": {"rev-vdW-DF2": [12.5, 12.6, 12.6], "RPBE": [12.3, 12.4, 12.5], "BEEF-vdW": [12.5, 12.6, 12.7], "r²SCAN+rVV10": [12.2, 12.4, 12.5], "range": [0.3, 0.2, 0.2]}}, "top_in_rev-vdW-DF2": {"depth_Å": 0.5, "height_over_the_clean_face's_outermost_atoms_Å": -1.41, "nearest_neighbours_Å": {"Si": [2.14], "Pt": [2.31, 2.37]}, "bader_charge_e": -0.7, "largest_move_of_a_film_atom_Å": 1.53, "strain_energy_of_the_film_without_its_guests_on_the_structures_mesh_eV": 3.61, "wavenumbers_cm-1": "289 325", "it_and_its_neighbours_Å": "S 0.00 0.00 -1.41; Si -0.90 -1.89 -1.87; Pt -1.51 0.99 0.04; Pt 1.95 -1.18 -0.75"}, "minima_on_its_two_sides_in_rev-vdW-DF2": {"outer": {"is": "with one of the film's atoms moved by over 1.5 Å", "depth_Å": -1.72, "eV_against_the_top_on_the_structures_mesh": -2.54}, "inner": {"is": "shallow", "depth_Å": 0.75, "eV_against_the_top_on_the_structures_mesh": -0.06}}}, "from the shallow state to the deep state": {"route": "PET-MAD's route has 9 saddles, of which DFT tried the highest 4. DFT tried the tops of 3 routes.", "inward": {"no_single_barrier_or_rate": "In rev-vdW-DF2 on the structures' mesh, the route passes a minimum 0.43 eV under this state, at a depth of 2.0 Å, from which it has to climb 1.37 eV. That minimum would hold the atom, and the top's height wouldn't give the time that this way takes.", "top_over_this_state_eV": {"rev-vdW-DF2": 0.96, "RPBE": 0.81, "BEEF-vdW": 0.92, "r²SCAN+rVV10": 0.92, "range": "0.15 eV, 17% of their mean size"}}, "outward": {"no_single_barrier_or_rate": "In rev-vdW-DF2 on the structures' mesh, the route passes a minimum 0.13 eV under this state, at a depth of 2.2 Å, from which it has to climb 0.58 eV. That minimum would hold the atom, and the top's height wouldn't give the time that this way takes.", "top_over_this_state_eV": {"rev-vdW-DF2": 0.47, "RPBE": 0.44, "BEEF-vdW": 0.49, "r²SCAN+rVV10": 0.49, "range": "0.05 eV, 11% of their mean size"}}, "top_in_rev-vdW-DF2": {"depth_Å": 2.33, "height_over_the_clean_face's_outermost_atoms_Å": -2.51, "nearest_neighbours_Å": {"Si": [2.16], "Pt": [2.33, 2.44, 2.59]}, "bader_charge_e": -0.68, "largest_move_of_a_film_atom_Å": 1.7, "strain_energy_of_the_film_without_its_guests_on_the_structures_mesh_eV": 4.83, "wavenumbers_cm-1": "261 320", "it_and_its_neighbours_Å": "S 0.00 0.00 -2.51; Si -1.19 -1.76 -2.88; Pt -1.48 1.61 -3.33; Pt 1.44 -1.10 -4.15; Pt 0.86 -0.16 -0.07"}, "minima_on_its_two_sides_in_rev-vdW-DF2": {"outer": {"is": "with one of the film's atoms moved by over 1.5 Å", "depth_Å": 1.99, "eV_against_the_top_on_the_structures_mesh": -1.37}, "inner": {"is": "with one of the film's atoms moved by over 1.5 Å", "depth_Å": 2.18, "eV_against_the_top_on_the_structures_mesh": -0.43}}}}, "doubts": ["Some of these results are doubtful; see the notes after them."], "notes_on_the_results": {"doubts": ["The shallow state has one of the film's atoms 1.2 Å off its site, so its energy includes that rearrangement.", "The shallow state isn't the lowest that was found. A structure with one of the film's atoms moved by over 1.5 Å lies 0.85 eV lower, in rev-vdW-DF2 on the structures' mesh, and such structures weren't sought for themselves.", "The deep state isn't the lowest that was found. A structure with one of the film's atoms moved by over 1.5 Å lies 0.18 eV lower, in rev-vdW-DF2 on the structures' mesh, and such structures weren't sought for themselves."]}, "run_times": ["rev-vdW-DF2 single points on a crystal at several volumes in VASP (8 atoms): 790 s on 16 vCPUs (AMD EPYC).", "RPBE single points on a crystal at several volumes in VASP (8 atoms): 208 s on 16 vCPUs (AMD EPYC).", "BEEF-vdW single points on a crystal at several volumes in VASP (8 atoms): 862 s on 16 vCPUs (AMD EPYC).", "r²SCAN+rVV10 single points on a crystal at several volumes in VASP (8 atoms): 845 s on 16 vCPUs (AMD EPYC).", "a search with the learned potential PET-MAD, 6 runs (64 to 65 atoms): 24 to 5,073 s each on 16 vCPUs (AMD EPYC, Intel Xeon).", "rev-vdW-DF2 relaxation of a slab in VASP, with the learned potential PET-MAD choosing the steps, 20 runs (64 to 65 atoms): 353 to 2,041 s each on 16 vCPUs (AMD EPYC, Intel Xeon).", "rev-vdW-DF2 single point on a slab in VASP, with Bader's charges by critic2, 8 runs (64 to 65 atoms): 338 to 579 s each on 16 vCPUs (AMD EPYC, Intel Xeon).", "RPBE, BEEF-vdW and r²SCAN+rVV10 single points on a slab in VASP, 6 runs (64 to 65 atoms): 1,931 to 2,574 s each on 16 vCPUs (AMD EPYC, Intel Xeon).", "rev-vdW-DF2 test for spin in VASP (64 atoms): 1,245 s on 16 vCPUs (AMD EPYC).", "rev-vdW-DF2 test for spin, force constants of a guest, and single point without it in VASP, 6 runs (65 atoms): 2,730 to 11,321 s each on 16 vCPUs (AMD EPYC).", "rev-vdW-DF2 search for a saddle in VASP, with the learned potential PET-MAD choosing the steps, 8 runs (65 atoms): 1,190 to 2,197 s each on 16 vCPUs (AMD EPYC, Intel Xeon).", "rev-vdW-DF2 relaxations from a saddle's two sides in VASP, with the learned potential PET-MAD choosing the steps, 2 runs (65 atoms): 2,401 to 2,694 s each on 16 vCPUs (AMD EPYC, Intel Xeon).", "rev-vdW-DF2 band between two minima in VASP, with the learned potential PET-MAD choosing the steps (65 atoms): 8,815 s on 32 vCPUs (Intel Xeon).", "rev-vdW-DF2 relaxation of a molecule, and its single points in four functionals, in VASP, 2 runs (2 to 3 atoms): 132 to 206 s each on 16 vCPUs (AMD EPYC)."]}